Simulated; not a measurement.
{"formula": "Mn(N2H5)Cl3·2H2O", "space_group": "P2_1/c", "property": "effective masses", "method": {"name": "r²SCAN+U+rVV10 without spin–orbit coupling or phonons, as the bare bands' conductivity masses, averaged over each edge's carriers at 300 K", "program": "The DFT code and BoltzTraP2 26.3.1", "known_error": "We have no test on magnets or on crystals of molecules or on bands as narrow as its holes', whose masses depend strongly on the functional and the U, and whose real carriers often hop as small polarons."}, "notes": ["A carrier's mass is the harmonic mean over directions.", "The distance to the next band is the least at one k-point, among the states within 0.1 eV of the edge.", "The moments are held in their order, which a real crystal may have lost at 300 K. Another order, even of nearly the same energy, can halve or double a heavy mass.", "Values are capped at 50 mₑ. A heavier mass is only rough, and the interpolation's noise can make it far too light.", "These masses can depend strongly on the U, and with the same U two codes differed by a quarter in one of our tests. Real carriers in such a crystal may hop as small polarons, which are left out.", "Coordinates of k are in the reciprocal axes of the conventional cell.", "The remaining notes are on the crystal's structure and ground state.", "In our tests on oxides of divalent Mn or Ni, the gap in r²SCAN with a U was mostly too narrow, by up to 1.8 eV.", "r²SCAN+U+rVV10 can choose the wrong magnetic order, or give one to a crystal that really has none."], "caution": "The crystal's structure or ground state is in some doubt; see the notes after the results.", "values": {"electron_mass_mₑ": 0.62, "electron_masses_by_direction_mₑ": {"normal to the bc plane": 0.51, "along c": 0.62, "along b": 0.82}, "electron_density_of_states_mass_mₑ": 0.6, "effective_density_of_conduction_states_at_300_K_per_cm3": 1.2e+19, "conduction_bottom_at": "Γ", "distance_to_the_next_conduction_band_of_its_spin_eV": 0.26, "hole_mass_mₑ": "over 50", "hole_masses_by_direction_mₑ": {"at 4° from c": "over 50", "at 4° from the normal to the bc plane": "over 50", "along b": "over 50"}, "hole_density_of_states_mass_mₑ": 25, "effective_density_of_valence_states_at_300_K_per_cm3": 3.2e+21, "valence_top_at": "zone-boundary point k = (0.5, 0, 0)", "distance_to_the_next_valence_band_of_its_spin_eV": 0.0}, "structure": {"cell": {"a": 5.433, "b": 13.735, "c": 11.071, "beta": 116.49}, "sites": [["N", "4e", 0.0193, 0.0157, 0.2853], ["N", "4e", 0.0185, 0.5751, 0.7196], ["H", "4e", 0.0763, 0.0651, 0.8845], ["H", "4e", 0.0898, 0.1279, 0.7572], ["H", "4e", 0.0937, 0.7091, 0.1311], ["H", "4e", 0.1198, 0.0009, 0.3866], ["H", "4e", 0.1825, 0.5284, 0.2369], ["H", "4e", 0.2063, 0.2162, 0.4753], ["H", "4e", 0.2469, 0.7467, 0.459], ["H", "4e", 0.2175, 0.5985, 0.7482], ["H", "4e", 0.3468, 0.6459, 0.4289], ["Mn", "4e", 0.222, 0.1517, 0.2401], ["O", "4e", 0.0879, 0.2275, 0.3791], ["O", "4e", 0.1846, 0.6824, 0.4191], ["Cl", "4e", 0.3392, 0.6127, 0.0555], ["Cl", "4e", 0.3551, 0.0504, 0.0947], ["Cl", "4e", 0.3911, 0.1885, 0.6944]], "relaxed_in": "r²SCAN+U+rVV10 (U = 1.7 eV on Mn)", "starting_structure": "a measured one from the Crystallography Open Database"}, "ground_state": {"method": "r²SCAN+U+rVV10", "program": "dft", "energy_above_hull_meV_per_atom": 83, "magnetic_order": "antiferromagnetic", "kind_of_order_is_decided_in_this_method": false}, "notes_on_the_results": {"notes": ["Holes, whose edge lies at the zone-boundary point k = (0.5, 0, 0): 57 mₑ at 4° from c, 220 at 4° from the normal to the bc plane and 1000 along b, with a harmonic mean of 130. Their density-of-states mass, with all bands and valleys, is 25.2 mₑ. At the edge's own wavevector, the next band of its spin lies 0.03 eV lower. Among the states within 0.1 eV of the edge, that vertical distance falls to zero.", "The remaining notes are on the crystal's structure and ground state.", "The magnetic order is undecided, since the lowest states are too close to rank with confidence.", "The gap depends on the order: in r²SCAN+U+rVV10 and on the same k-points, another state, with a net moment of 2.5 μB per formula unit, has a gap that is 0.20 eV narrower."]}, "run_times": {"this_property": ["r²SCAN+U+rVV10 single point with band energies, 5 runs (68 atoms, 60 k-points, spin-polarised): from 2.4 min (bands at 29 k-points) to 11 min (bands at 320 k-points) on 16 vCPUs, summing to 34 min.", "BoltzTraP2, band interpolation and Boltzmann transport (68 atoms, 20 bands, 219 irreducible k-points): 6 s on 4 vCPUs (AMD EPYC).", "Together these used 9.0 vCPU-hours."]}}